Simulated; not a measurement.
{"material": "amorphous Hf₅₆Y₃₄Ta₁₀ oxide", "nominal_atomic_percent": {"Hf": 19.44, "O": 65.28, "Ta": 3.47, "Y": 11.81}, "how_its_cells_were_made": "The learned potential PET-MAD-S 1.6 cooled 6 melts of about 100 atoms (starting temperature 4300 to 4500 K) at 97 to 300 K/ps, with its pressure corrected to DFT's, to 45% of their starting temperature, and then to 300 K in a few ps. VASP, in r²SCAN+rVV10 without spin, then relaxed each glass's atoms and volume at 0 K. Springs kept the hot anions from pairing. So fast a quench leaves more disorder than a real glass has, and the composition may really crystallise or unmix.", "cell": "Number 5 of 6. One cell's values scatter about the glass's.", "atoms_in_the_cell": {"Hf": 20, "O": 64, "Ta": 3, "Y": 11}, "structure": {"method": "A learned potential's quench, last relaxed in r²SCAN+rVV10 by our DFT code.", "cubic_cell_side_angstrom": 10.828, "positions_angstrom": {"Hf": [[6.96, 6.13, 0.11], [4.48, 3.41, 4.07], [7.46, 3.77, 2.79], [9.57, 6.38, 2.87], [3.41, 9.5, 10.1], [6.43, 9.59, 4.71], [1.75, 2.21, 4.86], [8.68, 9.21, 1.89], [2.39, 3.8, 7.61], [9.15, 1.28, 0.49], [5.02, 8.14, 1.92], [3.15, 9.64, 4.64], [1.41, 4.56, 2.32], [8.54, 0.11, 7.33], [1.26, 0.49, 7.61], [10.58, 6.28, 10.6], [10.55, 5.26, 5.7], [1.63, 8.04, 2.07], [9.99, 2.91, 8.3], [6.67, 6.41, 5.06]], "O": [[6.51, 4.15, 10.74], [9.19, 8.26, 3.65], [2.27, 8.21, 5.72], [9.66, 10.67, 5.61], [9.78, 4.69, 7.39], [10.35, 4.94, 1.63], [8.06, 2.94, 4.56], [3.1, 3.69, 5.62], [0.68, 9.51, 7.29], [0.7, 6.63, 3.68], [7.01, 8.08, 6.13], [2.44, 3.78, 0.86], [6.21, 2.99, 8.02], [2.9, 0.68, 1.21], [10.24, 7.14, 6.37], [5.08, 9.75, 0.57], [7.02, 0.73, 8.71], [8.73, 5.77, 10.0], [3.28, 4.85, 3.23], [3.61, 4.3, 8.99], [4.8, 6.5, 5.86], [0.71, 4.02, 4.27], [8.76, 2.44, 2.09], [2.1, 0.29, 5.64], [4.88, 9.86, 8.73], [1.16, 9.54, 0.81], [10.14, 7.7, 1.33], [6.19, 4.59, 4.31], [1.28, 5.79, 9.46], [7.52, 10.43, 3.16], [7.13, 8.15, 1.02], [9.93, 10.81, 2.17], [3.22, 8.11, 0.79], [8.82, 5.58, 4.55], [6.19, 7.75, 3.61], [1.58, 5.54, 6.64], [10.32, 7.65, 9.21], [1.4, 9.7, 3.39], [2.18, 0.01, 9.34], [8.77, 10.17, 0.08], [6.49, 7.28, 9.21], [7.21, 5.23, 6.73], [3.09, 1.83, 7.74], [8.71, 2.66, 9.86], [4.71, 9.69, 5.97], [1.6, 6.24, 1.18], [0.41, 1.5, 0.48], [3.25, 7.8, 8.95], [8.22, 9.21, 8.18], [0.67, 2.43, 6.58], [8.5, 2.32, 6.96], [4.8, 1.82, 10.28], [0.64, 1.53, 3.35], [1.02, 3.09, 8.99], [3.41, 1.79, 3.67], [5.76, 2.81, 2.52], [5.51, 2.46, 5.64], [10.19, 0.86, 8.35], [5.1, 6.38, 0.95], [4.83, 10.03, 3.35], [3.34, 7.87, 3.3], [7.79, 5.64, 2.01], [6.99, 0.2, 5.98], [7.02, 1.21, 0.5]], "Ta": [[1.11, 0.34, 1.81], [7.06, 3.39, 6.26], [6.53, 2.46, 9.88]], "Y": [[5.08, 0.86, 1.76], [5.13, 0.87, 7.34], [5.05, 7.96, 7.54], [3.23, 5.77, 10.55], [9.15, 1.12, 3.94], [0.01, 8.91, 5.2], [1.22, 7.46, 7.91], [2.6, 2.17, 10.26], [2.87, 6.21, 4.91], [8.56, 7.02, 8.02], [6.89, 9.63, 9.92]]}}, "density": {"method": "The volume that VASP's r²SCAN+rVV10 gave after the learned potential's quench.", "known_error": "It was 4% from the measured density (root mean square) in 45 oxide glasses and dense films.", "g_per_cm3": 8.0}, "thermal_conductivity": {"method": "Calculated by the harmonic theory of Allen and Feldman, in r²SCAN+rVV10 without spin, by our plane-wave PAW DFT code. That relaxed the cell's atoms again at its volume, to 0.003 eV/Å, and found its force constants by perturbation theory, at 500 eV and Γ. They were interpolated to 4×4×4 wavevectors, with the long-ranged forces of the Born charges. A mode's diffusivity sums its couplings to the others by the heat flux, and we gave that sum's delta function a Gaussian's standard deviation of 1.1 meV, which is four spacings of the lower half of the modes. The modes have Bose–Einstein statistics, and the structure is frozen at every temperature. Anharmonicity, the long free paths of sound waves, any electrons' heat and a film's interfaces are left out.", "known_error": "It usually reads low, and it failed its check on films. For about 55 bulk oxide glasses at room temperature, it gave a median 0.8 of the measured value, and 0.65 to 1.1 for eight in ten. About a quarter of those were measured as diffusivities, which we multiplied by our own heat capacities. For 19 oxide and nitride films the median was 0.8 too, but that range was 0.5 to 1.6, and it predicted the changes between one laboratory's films no better than assuming none. In–Zn and In–Ga–Zn oxides read 0.45 to 0.75, and no oxide of Hf or Zr could be checked. Other temperatures are nearly unchecked, and the cold values can be much lower still, as Si₃N₄'s was at 100 K.", "cautions": ["Some of these results are doubtful; see the notes after them."], "at_300_k_w_per_m_k": 0.806, "along_x_y_and_z_at_300_k_w_per_m_k": [0.779, 0.768, 0.87], "by_temperature_w_per_m_k": {"100 K": 0.409, "150 K": 0.56, "200 K": 0.671, "250 K": 0.75, "300 K": 0.806, "400 K": 0.874, "500 K": 0.912, "600 K": 0.935}, "notes_on_the_results": {"cautions": ["In this cell, the Bragg reflections are near or over our limit for a glass, so there may be some crystalline order."]}}, "dielectric_response": {"method": "Perturbation theory in r²SCAN+rVV10 by our DFT code, on a shifted 2×2×2 mesh, with the ions' part from the harmonic modes at Γ. One soft mode can dominate that part in a cell.", "known_error": "These weren't themselves checked against measurements. In 356 oxide cells both constants were a median 2% above those of a method in VASP, whose static constant erred by about 25% against measured oxides. That one was 1.6 to 1.8 times too high for five of nine films with much La or Zr, and only 0.4 to 0.6 of the four highest measured constants, those of Nb₂O₅, SrTa₂O₆, LaLuO₃ and a bismuth borate.", "electronic_dielectric_constant": 4.2, "static_dielectric_constant": 20.2, "mean_born_charges_e": {"Hf": 4.89, "O": -2.48, "Ta": 5.96, "Y": 3.92}}, "notes_on_the_results": {"remarks": ["2 of the 6 melts showed Bragg peaks at first, and ended amorphous only when cooled again, faster."]}, "run_times": ["r²SCAN+rVV10 relaxation, perturbation theory with a field and Allen–Feldman sums in our DFT code (98 atoms): 789 s on 16 vCPUs (AMD EPYC)."]}